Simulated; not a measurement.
{"material": "amorphous Al₅₁B₃₂Zr₁₇ oxide", "family": "silicate glasses and oxynitrides", "design": {"base": "Al", "second": "Zr", "second_percent": 17, "third": "B", "third_percent": 32, "fourth": null, "fourth_percent": 0, "nitrogen": 0}, "nominal_atomic_percent": {"Al": 19.73, "B": 12.38, "O": 61.32, "Zr": 6.58}, "method": "One cell of this glass, which learned potentials quenched from the melt and DFT then relaxed. One cell's values scatter about the glass's. Springs kept the hot anions from pairing. So fast a quench leaves more disorder than a real glass has, and the composition may really crystallise or unmix. VASP then calculated the cells in r²SCAN+rVV10 at one k-point, without spin. A cell counts as relaxed if no force is over 0.15 eV/Å. A learned potential proposes how the ions follow a strain or a field, and directions in which it slides are pinned. That can leave one cell's modulus a fifth too high. The moduli are Voigt's averages, an upper bound. Neighbours are counted within 1.32 times the cation's usual distance to its three nearest anions, and their means are over the cations. The mean bond length averages each kind of bond's median. The formation energy is from the elements' crystals and molecules, whose runs had their own cutoff and k-meshes, with no correction. The electrons' responses are plain r²SCAN's. The spectrum is of independent electrons on a finer mesh, with the empty bands raised by HSE06's shift. Tauc's line is fitted where α is 30,000 to 200,000 per cm, and no gap is given where it ends well below the cells' lowest transitions. The index is at 633 nm, from ε∞ in a finite field, with that spectrum's dispersion.", "check_against_measurements": {"summary": "Against measurements on dense films and bulk glasses of oxides and oxynitrides, this method's mean error, and its root-mean-square error in a change, were: density 1% low and 5% (45 cases); Young's modulus 18% low and 21% (29 cases); index 1% high and 3% (34 cases); dielectric constant κ 3% low and 37% (76 cases); Tauc gap 13% low and 23% (31 cases, and 1 with no value). Over amorphous materials of all sorts, they were 1% high and 2% for 50 bond lengths, and 1% high and 13% for 53 coordination numbers. No formation energy or thermal conductivity was compared.", "properties": {"density": {"bar": "met", "least_change_taken_as_resolved": "12%"}, "Young's modulus": {"bar": "missed, with an error in a change of 21% (23% among films), against a bar of 11% and 64% for predicting no change", "least_change_taken_as_resolved": "26%"}, "refractive index": {"bar": "missed, with an error in a change of 4.1% among films, against a bar of 3.5% and 19% for predicting no change", "least_change_taken_as_resolved": "7%"}, "dielectric constant κ": {"bar": "missed, with an error in a change of 37% (45% among films), against a bar of 15% and 90% for predicting no change", "least_change_taken_as_resolved": "45%"}, "Tauc gap": {"bar": "missed, with an error in a change of 23%, against a bar of 9% and 39% for predicting no change", "least_change_taken_as_resolved": "26%"}, "mean bond length": {"bar": "missed, with an error in a change of 2.7% among films, against a bar of 2% and 22% for predicting no change", "least_change_taken_as_resolved": "4%"}, "mean coordination number": {"bar": "missed, with an error in a change of 13% (15% among films), against a bar of 10% and 69% for predicting no change", "least_change_taken_as_resolved": "17%"}}}, "atoms_in_the_cell": {"Al": 20, "B": 12, "O": 60, "Zr": 6}, "density_g_per_cm3": 3.237, "youngs_modulus_gpa": 117.591, "mean_coordination": 4.421, "mean_bond_length_angstrom": 1.794, "formation_energy_ev_per_atom": -3.071, "static_dielectric_constant": 8.35, "refractive_index": 1.714, "tauc_gap_ev": 5.722, "bulk_modulus_gpa": 91.066, "shear_modulus_gpa": 45.763, "electronic_dielectric_constant": 2.883, "hse06_gap_between_levels_at_gamma_ev": 5.549, "failures": [], "structure_from_the_learned_potential": {"cubic_cell_side_angstrom": 10.378, "positions_angstrom": {"Al": [[8.637, 2.01, 1.313], [7.207, 10.291, 2.436], [4.685, 7.273, 6.013], [5.691, 1.779, 0.487], [1.363, 9.155, 0.698], [7.464, 6.186, 6.979], [10.263, 4.898, 7.233], [2.804, 5.63, 8.248], [0.509, 6.677, 9.715], [8.644, 8.418, 0.381], [5.94, 3.46, 2.828], [8.838, 4.392, 2.399], [0.764, 0.829, 9.616], [0.222, 3.558, 10.02], [4.723, 3.152, 5.593], [5.126, 6.351, 1.794], [2.712, 4.919, 0.675], [5.645, 4.69, 9.531], [9.15, 1.289, 4.501], [4.786, 0.702, 3.672]], "B": [[4.594, 10.313, 9.272], [4.218, 8.526, 0.528], [4.747, 5.605, 4.236], [7.126, 9.973, 5.246], [9.1, 3.767, 5.361], [1.125, 7.032, 5.193], [3.381, 1.094, 6.265], [7.541, 6.159, 0.624], [8.25, 0.704, 9.661], [9.901, 7.348, 7.197], [5.165, 10.028, 6.785], [3.454, 2.731, 1.939]], "O": [[0.191, 8.583, 7.438], [7.835, 7.049, 10.064], [1.367, 6.468, 3.99], [6.592, 9.814, 6.487], [1.642, 4.487, 7.655], [3.316, 1.776, 2.902], [1.175, 0.541, 1.059], [8.598, 1.064, 2.832], [4.409, 8.957, 9.592], [9.586, 3.731, 8.564], [2.424, 0.416, 6.917], [3.396, 9.797, 3.614], [4.755, 3.122, 1.519], [3.466, 6.664, 7.068], [5.834, 3.1, 6.868], [6.24, 6.657, 5.93], [6.777, 5.204, 8.301], [2.421, 3.376, 1.408], [4.349, 6.952, 4.229], [8.51, 7.674, 6.998], [8.508, 10.164, 5.289], [0.019, 8.002, 0.349], [6.418, 10.036, 4.102], [3.124, 2.447, 6.094], [5.608, 5.239, 3.177], [2.963, 8.514, 1.078], [3.386, 6.051, 1.827], [5.455, 2.452, 4.151], [1.888, 8.152, 5.482], [4.378, 0.881, 10.188], [6.248, 3.058, 9.647], [5.012, 0.289, 8.03], [5.205, 8.009, 1.303], [4.361, 8.868, 6.652], [8.497, 9.635, 9.449], [7.453, 3.271, 2.035], [8.003, 8.936, 1.845], [4.57, 0.649, 5.725], [5.705, 0.797, 2.109], [9.489, 1.317, 10.196], [8.425, 2.493, 5.596], [4.238, 4.743, 5.087], [9.113, 4.242, 4.061], [0.513, 1.188, 4.488], [6.208, 5.577, 0.614], [1.089, 8.958, 2.622], [3.847, 4.977, 9.58], [9.796, 3.389, 1.244], [0.188, 6.533, 6.11], [10.36, 0.836, 7.715], [2.044, 7.089, 8.988], [7.358, 1.009, 0.4], [7.855, 1.171, 8.355], [1.416, 2.42, 9.252], [0.1, 3.611, 5.952], [1.645, 9.696, 9.327], [8.5, 4.766, 6.445], [8.381, 5.856, 1.631], [9.935, 6.345, 8.294], [1.055, 5.144, 0.031]], "Zr": [[7.491, 3.155, 7.788], [1.656, 0.479, 3.05], [2.655, 7.822, 3.201], [2.361, 8.646, 7.577], [1.207, 2.386, 7.141], [8.872, 9.848, 7.403]]}}, "structure_relaxed_by_dft": {"cubic_cell_side_angstrom": 10.374, "positions_angstrom": {"Al": [[8.64, 2.017, 1.318], [7.206, 10.285, 2.42], [4.682, 7.271, 6.011], [5.69, 1.785, 0.498], [1.36, 9.155, 0.699], [7.449, 6.18, 6.974], [10.252, 4.9, 7.237], [2.806, 5.626, 8.24], [0.517, 6.673, 9.71], [8.648, 8.415, 0.381], [5.951, 3.467, 2.836], [8.841, 4.404, 2.394], [0.766, 0.834, 9.61], [0.216, 3.559, 10.019], [4.721, 3.142, 5.588], [5.14, 6.352, 1.809], [2.718, 4.905, 0.674], [5.639, 4.688, 9.529], [9.144, 1.29, 4.504], [4.789, 0.694, 3.673]], "B": [[4.597, 10.319, 9.273], [4.218, 8.524, 0.538], [4.765, 5.602, 4.246], [7.128, 9.959, 5.239], [9.081, 3.772, 5.36], [1.114, 7.018, 5.181], [3.379, 1.078, 6.253], [7.537, 6.166, 0.599], [8.25, 0.712, 9.66], [9.889, 7.349, 7.19], [5.17, 10.023, 6.788], [3.453, 2.726, 1.951]], "O": [[0.189, 8.588, 7.43], [7.812, 7.073, 10.039], [1.354, 6.461, 3.969], [6.595, 9.805, 6.485], [1.632, 4.49, 7.656], [3.317, 1.77, 2.92], [1.181, 0.547, 1.058], [8.596, 1.063, 2.833], [4.428, 8.959, 9.602], [9.564, 3.744, 8.576], [2.427, 0.399, 6.915], [3.399, 9.784, 3.603], [4.759, 3.124, 1.535], [3.467, 6.656, 7.059], [5.821, 3.094, 6.871], [6.231, 6.631, 5.905], [6.764, 5.205, 8.297], [2.419, 3.365, 1.412], [4.346, 6.95, 4.232], [8.491, 7.673, 6.994], [8.51, 10.164, 5.284], [0.023, 7.996, 0.348], [6.421, 10.024, 4.091], [3.123, 2.434, 6.078], [5.63, 5.245, 3.183], [2.948, 8.491, 1.063], [3.403, 6.034, 1.824], [5.463, 2.449, 4.15], [1.883, 8.138, 5.478], [4.37, 0.894, 10.19], [6.252, 3.058, 9.656], [5.012, 0.299, 8.029], [5.198, 8.02, 1.341], [4.367, 8.861, 6.655], [8.517, 9.639, 9.456], [7.457, 3.278, 2.028], [8.001, 8.921, 1.846], [4.572, 0.639, 5.713], [5.702, 0.795, 2.108], [9.491, 1.337, 10.192], [8.407, 2.488, 5.598], [4.242, 4.728, 5.08], [9.082, 4.245, 4.06], [0.514, 1.197, 4.507], [6.2, 5.588, 0.606], [1.089, 8.953, 2.625], [3.844, 4.967, 9.57], [9.805, 3.393, 1.256], [0.175, 6.525, 6.106], [10.358, 0.846, 7.711], [2.047, 7.086, 8.977], [7.357, 1.006, 0.41], [7.853, 1.174, 8.352], [1.41, 2.428, 9.244], [0.087, 3.607, 5.956], [1.637, 9.693, 9.32], [8.485, 4.767, 6.447], [8.394, 5.854, 1.591], [9.931, 6.351, 8.295], [1.061, 5.14, 0.03]], "Zr": [[7.488, 3.155, 7.786], [1.649, 0.481, 3.052], [2.662, 7.813, 3.189], [2.35, 8.644, 7.557], [1.209, 2.386, 7.129], [8.861, 9.842, 7.407]]}}, "run_times": ["melt and quench on the learned potential PET-MAD-S 1.6 (with VASP's single points, to correct its pressure), 6 runs (98 to 101 atoms): 5,111 to 5,796 s each on 4 vCPUs (AMD EPYC).", "r²SCAN+rVV10 relaxation in VASP, 6 runs (98 to 101 atoms): 185 to 480 s each on 16 vCPUs (AMD EPYC, Intel Xeon).", "r²SCAN response to a field in VASP, 4 runs (98 to 101 atoms): 895 to 1,397 s each on 16 vCPUs (AMD EPYC).", "r²SCAN+rVV10 force constants in VASP, 4 runs (98 to 101 atoms): 408 to 605 s each on 16 vCPUs (AMD EPYC).", "r²SCAN+rVV10 elastic constants in VASP, 6 runs (98 to 101 atoms): 699 to 1,304 s each on 16 vCPUs (AMD EPYC).", "HSE06 levels in VASP, 4 runs (98 to 101 atoms): 100 to 152 s each on 16 vCPUs (AMD EPYC, Intel Xeon).", "r²SCAN optical spectrum in VASP, 4 runs (98 to 101 atoms): 327 to 474 s each on 16 vCPUs (AMD EPYC, Intel Xeon)."]}